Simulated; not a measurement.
{"formula": "C12H16CdK2N12O16", "space_group": "C2/m", "property": "band gap under pressure", "method": {"name": "r²SCAN+rVV10, from cells of slightly less and more volume with the shape and atoms relaxed, at 0 K", "program": "dft", "known_error": "In our tests of r²SCAN on nine mostly stiff crystals without moments, the gap's dE/d ln V was on average 1.0 eV from the measured one and its dE/dP 7 meV per GPa, though a soft crystal's error per GPa can be many times that."}, "notes": ["The remaining notes are on the crystal's structure and ground state.", "The gap in r²SCAN+rVV10 is typically 20 to 30% too narrow, by our tests."], "caution": "Some of these results are doubtful; see the notes after them.", "values": {"gap_slope_with_pressure_meV_per_GPa": -20.2, "gap_slope_with_log_volume_eV": 0.51, "least_direct_gap_slope_with_log_volume_eV": 0.25, "hydrostatic_bulk_modulus_GPa": 25.3}, "structure": {"cell": {"a": 10.458, "b": 16.111, "c": 6.831, "beta": 97.85}, "sites": [["K", "4i", 0.3574, 0, 0.2171], ["Cd", "2a", 0, 0, 0], ["C", "4g", 0, 0.3164, 0], ["C", "4h", 0, 0.3176, 0.5], ["C", "8j", 0.1021, 0.1855, 0.5927], ["C", "8j", 0.1044, 0.1842, 0.0889], ["O", "4g", 0, 0.3923, 0], ["O", "4h", 0, 0.3935, 0.5], ["O", "4i", 0.1044, 0, 0.3308], ["O", "4i", 0.1928, 0, 0.8614], ["O", "8j", 0.1988, 0.1496, 0.6805], ["O", "8j", 0.2021, 0.1483, 0.1713], ["N", "4g", 0, 0.1425, 0], ["N", "4h", 0, 0.1432, 0.5], ["N", "8j", 0.1007, 0.2711, 0.591], ["N", "8j", 0.1013, 0.27, 0.0887], ["H", "8j", 0.071, 0.0487, 0.3935], ["H", "8j", 0.178, 0.302, 0.6699], ["H", "8j", 0.1789, 0.3014, 0.1649], ["H", "8j", 0.1981, 0.0493, 0.7785]], "relaxed_in": "r²SCAN+rVV10", "starting_structure": "a measured one from the Crystallography Open Database"}, "ground_state": {"method": "r²SCAN+rVV10", "program": "dft", "energy_above_hull_meV_per_atom": 0, "band_gap_eV": 5.05, "magnetic_order": "none"}, "notes_on_the_results": {"notes": ["With 2% less and more volume (steps of 0.02 in ln V), and the shape and atoms relaxed, the pressure changes by +0.55 and −0.47 GPa, which is a bulk modulus of 25.3 GPa. Each 1% of volume changes a by 0.34%, b by 0.10% and c by 0.63%, and the angles too.", "The r²SCAN+rVV10 gap changes by −11 meV when squeezed and by +10 meV when stretched, so dE/d ln V is 0.51 eV and dE/dP is −20.2 meV per GPa.", "The least direct gap changes by −5 meV when squeezed and by +5 meV when stretched, so its dE/d ln V is 0.25 eV and its dE/dP is −9.9 meV per GPa.", "A slope of under 1 eV in the volume is within the method's error, so even its sign is unsure."]}, "run_times": {"this_property": ["r²SCAN+rVV10 relaxation in a fixed cell, 9 runs (59 atoms, 80 k-points): from 40 s (4 steps) to 85 s (6 steps) on 16 vCPUs, summing to 9.3 min.", "r²SCAN+rVV10 single point with band energies, 3 runs (59 atoms, 24 k-points, bands at 42 k-points): 19 to 27 s each on 16 vCPUs (AMD EPYC), summing to 73 s.", "Together these used 2.8 vCPU-hours."]}}